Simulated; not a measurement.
{"formula": "U2IrC2", "space_group": "I4/mmm", "property": "plasma frequency and Fermi velocity", "method": {"name": "r²SCAN", "program": "The DFT code and BoltzTraP2 26.3.1", "known_error": "In our tests on 28 metals, its plasma frequencies missed the measured ones by 13% in the median and were mostly too high, most of all in the magnets Fe and FeSn, at 1.7 and 2.6 times the measured."}, "notes": ["BoltzTraP2 interpolated the bands from 638 irreducible k-points. The sums over the Fermi surface are at 300 K, without spin–orbit coupling. The plasma frequency is Drude's, unscreened. All electrons are taken to have one mean free path λ, which isn't calculated. Correlations that make electrons heavier are left out.", "In reality an actinide's 5f bands are much changed by spin–orbit coupling and by correlation, which are left out, so these figures are only a rough guide wherever those bands reach the Fermi level.", "These are the figures of the magnetic order that is given, and can change much with that order.", "The remaining notes are on the crystal's structure and ground state.", "A partly filled 5f shell has several states in r²SCAN, and a calculation can end in one that is up to 0.1 eV per atom above the lowest, with another gap and another ranking of the magnetic orders. In our tests, r²SCAN's volumes for metals with moments on uranium ran from 4% too small to 7% too large. In our tests against measurement, r²SCAN bound uranium's carbides too weakly, by 0.05 to 0.3 eV per atom, and most where they have least carbon.", "DFT can miss strong correlation in the 5f bands of uranium, so the real states at the Fermi level may be quite different.", "r²SCAN can give a metal moments that are too large, or that the real one lacks, and can choose the wrong order."], "caution": "The crystal's structure or ground state is in some doubt; see the notes after the results.", "values": {"plasma_frequency_eV": 2.82, "rms_fermi_velocity_1e5_m_per_s": 2.66, "resistivity_times_mean_free_path_1e-16_ohm_m2": 20.4, "lowest_plasma_frequency_eV": 1.7, "highest_plasma_frequency_eV": 3.24, "resistivity_times_mean_free_path_along_best_axis_1e-16_ohm_m2": 17.2, "resistivity_times_mean_free_path_along_worst_axis_1e-16_ohm_m2": 32.6, "spin_polarisation_of_current_percent": -32}, "structure": {"cell": {"a": 3.494, "c": 12.516}, "sites": [["U", "4e", 0, 0, 0.3542], ["Ir", "2a", 0, 0, 0], ["C", "4e", 0, 0, 0.1697]], "relaxed_in": "r²SCAN", "starting_structure": "a measured one from the Crystallography Open Database"}, "ground_state": {"method": "r²SCAN", "program": "dft", "energy_above_hull_meV_per_atom": 0, "magnetic_order": "ferromagnetic"}, "notes_on_the_results": {"notes": ["The plasma frequency is 3.24 eV in the ab plane and 1.70 along c, with a root mean square of 2.82.", "The resistivity times λ is 17.2 × 10⁻¹⁶ Ω m² in the ab plane and 32.6 along c, with a harmonic mean of 20.4.", "The mean plasma frequency is 1.64 eV for the majority spin and 2.29 eV for the minority spin, which add in squares. In these sums the two spins have 0.54 and 0.12 states per eV and atom, with root-mean-square velocities of 1.70 and 5.12 × 10⁵ m/s. With one relaxation time, the current's spin polarisation is 32%, in favour of the minority spin.", "The remaining notes are on the crystal's structure and ground state.", "The ground state's moments on uranium are the spins alone, without the orbital moments that spin–orbit coupling brings. The real moments on uranium, and their order, may be quite different, and in many such metals they vanish.", "Spin–orbit coupling takes the ground state's density of states at the Fermi level from 0.67 to 0.87 per eV per atom. So large a change may come from a sharp peak, and is then unreliable."]}, "run_times": {"this_property": ["r²SCAN single point with band energies (5 atoms, 1,176 k-points, bands at 108 k-points, spin-polarised): 33 s on 4 vCPUs (AMD EPYC).", "r²SCAN single point with band energies, 4 runs (5 atoms, 1,176 k-points, spin-polarised): from 19 s (bands at 244 k-points) to 22 s (bands at 320 k-points) on 16 vCPUs (AMD EPYC), summing to 81 s.", "BoltzTraP2, band interpolation and Boltzmann transport, 3 runs (5 atoms, 10 bands): from 8 s (108 irreducible k-points) to 13 s (244 irreducible k-points) on 4 vCPUs (AMD EPYC), summing to 31 s.", "Together these used 26 vCPU-minutes."]}}